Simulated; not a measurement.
{"formula": "BaNiN", "space_group": "Pnma", "property": "electric field gradients and quadrupole couplings", "method": {"name": "r²SCAN", "program": "our DFT code", "known_error": "In our tests on 74 crystals, none a known magnet or with a U, 83 quadrupole couplings lay typically 10% from the measured ones, but small ones can be far off, and in four salts with nearly degenerate d orbitals Fe's Mössbauer splittings were mostly 1.6 to 3 times too large."}, "notes": ["The gradients are for atoms at rest. Vzz is the tensor's principal value of largest size. A coupling is the size of eQVzz/h, for the isotope's tabulated quadrupole moment Q (Stone, IAEA, INDC(NDS)-0833, 2021). A site's number counts its element's sites in the structure's order.", "The remaining notes are on the crystal's structure and ground state.", "r²SCAN can give a metal moments that are too large, or that the real one lacks, and can choose the wrong order."], "caution": "Some of these results are doubtful; see the notes after them.", "values": {"sites": {"Ba1": {"Vzz_1e21_V_per_m2": 7.31, "asymmetry": 0.85, "isotope": "137Ba", "quadrupole_coupling_size_MHz": 41.7, "highest_NQR_line_MHz": 23.2}, "Ba2": {"Vzz_1e21_V_per_m2": -13.4, "asymmetry": 0.7, "isotope": "137Ba", "quadrupole_coupling_size_MHz": 76.7, "highest_NQR_line_MHz": 41.4}, "Ni1": {"Vzz_1e21_V_per_m2": -3.22, "asymmetry": 0.2, "isotope": "61Ni", "quadrupole_coupling_size_MHz": 12.6, "highest_NQR_line_MHz": 6.35}, "Ni2": {"Vzz_1e21_V_per_m2": -4.35, "asymmetry": 0.12, "isotope": "61Ni", "quadrupole_coupling_size_MHz": 17.0, "highest_NQR_line_MHz": 8.54}, "N1": {"Vzz_1e21_V_per_m2": 2.07, "asymmetry": 0.55, "Vzz_axis": "at 88° to its shortest bond (to Ni)", "isotope": "14N", "quadrupole_coupling_size_MHz": 1.02, "highest_NQR_line_MHz": 0.907}, "N2": {"Vzz_1e21_V_per_m2": -2.54, "asymmetry": 0.16, "Vzz_axis": "towards a neighbouring Ni", "isotope": "14N", "quadrupole_coupling_size_MHz": 1.26, "highest_NQR_line_MHz": 0.993}}}, "structure": {"cell": {"a": 9.647, "b": 13.664, "c": 5.422}, "sites": [["Ba", "4c", 0.0053, 0.25, 0.0195], ["Ba", "8d", 0.1729, 0.0874, 0.4716], ["Ni", "4a", 0, 0, 0], ["Ni", "8d", 0.1444, 0.6624, 0.4387], ["N", "4c", 0.282, 0.25, 0.1512], ["N", "8d", 0.0721, 0.5769, 0.2252]], "relaxed_in": "r²SCAN", "starting_structure": "a measured one from the Crystallography Open Database"}, "ground_state": {"method": "r²SCAN", "program": "our DFT code", "energy_above_hull_meV_per_atom": 0, "magnetic_order": "antiferromagnetic"}, "notes_on_the_results": {"notes": ["By Löwdin's projections, N1's p orbital along the axis of Vzz holds 1.36 electrons, and the two across it 1.44 each on average; N2's p orbital along the axis of Vzz holds 1.48 electrons, and the two across it 1.38 each on average. These counts move charge from anions to cations, so they compare only between sites with like neighbours, and to about 0.03 electron. In our tests an imbalance of under 0.2 electron followed the gradient poorly.", "The gradient at Ni1 and Ni2 is less sure than the known error says. In our repeats of gradients over 0.3 × 10²¹ V/m² that passed our other checks, our DFT code's and VASP's sizes differed by over a quarter at 17 of 48 sites of Ni and 12 of 44 of Ir, against 4% of all others.", "At Ba1, Ba2, Ni1 and Ni2, a coarser mesh of k-points may change the gradient by up to a quarter, or by 0.04 × 10²¹ V/m² where it is small.", "The gradients are those of the magnetic state, whose order, uneven filling of the orbitals or slight distortion can give a site a gradient or an asymmetry that the structure's symmetry forbids. Where it makes a site's atoms differ, the largest is given. Vzz runs from +1.26 to +2.07 at N1, from −2.54 to −2.40 at N2 and from +6.84 to +7.31 at Ba1. An NQR line leaves out the hyperfine field of that order, which would split it.", "Where the asymmetry is near 1, Vzz's sign and axis say little.", "The remaining notes are on the crystal's structure and ground state.", "Without a U, r²SCAN may turn an insulating nitride with moments into a metal: in our tests HSE06 opened a gap of over 0.3 eV in 12 of 40 such metals."]}, "run_times": {"this_property": ["Our DFT code, r²SCAN single point with electric field gradients, 2 runs (72 atoms, spin-polarised): 11 min (48 k-points) and 66 min (80 k-points) on 16 vCPUs (AMD EPYC).", "Our DFT code, r²SCAN single point (72 atoms, 60 k-points, spin-polarised): 43 min on 16 vCPUs (AMD EPYC).", "Together these used 32 vCPU-hours."]}}